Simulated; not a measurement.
{"formula": "Sr2ScGaS5", "space_group": "Cmc2_1", "property": "point defect", "of": {"defect": "Mg on Sc's site"}, "method": {"name": "r²SCAN supercell at one k-point, searched from several starting structures in PBEsol, corrected for its size, and set against HSE06's band edges", "program": "VASP 6.6.1, with our DFT code for the band edges and the permittivity, and pydefect 0.10.1 for the correction", "known_error": "Twenty-four acceptors' levels were 0.26 eV from measured ones on average, and mostly too deep, and localised holes were up to 0.8 eV too deep; formation energies were 0.5 eV off for Schottky and Frenkel pairs, nearly all in halides, and a like calculation of neutral oxygen vacancies was 0.8 eV off."}, "notes": ["Charges from +1 to −1 were calculated, in a supercell of 54 atoms whose images lie 10.5 Å apart. There, at one mean-value k-point, away from Γ, VASP relaxed ten defect structures with PBEsol, and then, with r²SCAN, the best at each charge that the defect held. A relaxation stops, often at its first step in the second functional, once it is predicted to gain under 4 meV more in the first or 8 meV in the second, and that gain is counted. One that runs out of steps may have up to 50 meV left. The size correction (after Kumagai and Oba) uses a static permittivity of 12.9 to 14.4 by axis.", "The remaining notes are on the crystal's structure and ground state.", "The gap in r²SCAN is typically 20 to 30% too narrow, by our tests."], "caution": "Some of these results are doubtful; see the notes after them.", "values": {"host_band_gap_eV": 2.93, "stable_charges": [1, 0, -1], "transition_levels": [{"charges": "+1/0", "above_valence_band_eV": 0.5, "below_conduction_band_eV": 2.43}, {"charges": "0/-1", "above_valence_band_eV": 0.65, "below_conduction_band_eV": 2.28, "kind": "hole localised at the defect"}], "formation_energy_with_fermi_level_at_valence_band_top_eV": {"+1": 0.56, "0": 1.06, "-1": 1.71}, "formation_energy_with_fermi_level_in_mid_gap_eV": 0.25, "growth_for_these_energies": {"favours_the_defect": "most", "chemical_potentials_from_elements_at_0_K_eV": {"Mg": -3.35, "Sc": -5.63}, "in_equilibrium_with": ["the phases into which the crystal would decompose, in its place", "elemental S", "solid SrS from the Materials Project", "solid SrSc₂S₄ from the Materials Project", "solid MgS from the Materials Project"]}, "unpaired_electrons": {"+1": 0, "0": 1, "-1": 0}, "capture_of_a_carrier": {"charge_before": 0, "captures": "electron", "zero_phonon_line_eV": 2.28, "relaxation_energy_eV": 0.63, "mean_phonon_energy_meV": 24, "huang_rhys_factor": 26.6, "classical_barrier_to_nonradiative_capture_eV": 1.09, "emission_peak_if_radiative_eV": 1.65, "emission_width_at_300_K_eV": 0.44}}, "structure": {"cell": {"a": 3.861, "b": 17.436, "c": 12.265}, "sites": [["Sr", "4a", 0, 0.1177, 0], ["Sr", "4a", 0, 0.1299, 0.3634], ["Sc", "4a", 0, 0.2101, 0.6566], ["Ga", "4a", 0, 0.4404, 0.2476], ["S", "4a", 0, 0.0502, 0.6421], ["S", "4a", 0, 0.2919, 0.0191], ["S", "4a", 0, 0.3131, 0.3046], ["S", "4a", 0, 0.3509, 0.678], ["S", "4a", 0, 0.4989, 0.9062]], "relaxed_in": "r²SCAN", "starting_structure": "a calculated one from the Alexandria database"}, "ground_state": {"method": "r²SCAN", "program": "our DFT code", "energy_above_hull_meV_per_atom": 13, "magnetic_order": "none"}, "notes_on_the_results": {"notes": ["Aligned by the mean electrostatic potential, HSE06's valence-band top lies 0.39 eV below r²SCAN's, and its conduction-band bottom 0.26 eV above r²SCAN's, whose gap is 2.29 eV with the supercell's settings. Unless it is said below, a deep level stays put while those edges move, so its depth changes by that edge's shift.", "At the level (0/−1) the hole is localised on a single S (one with 1 Mg and 4 Sr neighbours). Its energy is taken from the orbital that it empties, in the distorted cell with that orbital filled, since r²SCAN would spread it out, and moves with the valence-band top from r²SCAN to HSE06.", "At a charge of −1, it has 6 S at 2.50 to 2.82 Å, where Sc had 6 S at 2.47 to 2.79 Å. At a charge of +1, it has 6 S at 2.46 to 2.85 Å, where Sc had 6 S at 2.47 to 2.79 Å, and lies 0.5 Å off the site, and 2 S atoms have moved 0.7 to 0.9 Å off their sites, and two S have formed a bond of 2.14 Å. At a charge of 0 the defect has the localised hole. 59% of its orbital is on one S, with 23% in all on two more S nearby. The first S's bond to Mg, of 2.50 Å, lengthens by 0.03 Å, and its 4 bonds to Sr, of 2.92 to 2.95 Å, lengthen by between 0.13 and 0.16 Å.", "These energies put the crystal 13 meV per atom above its competing phases of other formulas, which is within the functional's error, so it is taken as level with them, which narrows the chemical potentials' range or fixes them.", "At a charge of 0 the defect can capture an electron from the conduction-band bottom, which frees 2.28 eV. The atoms then move, by 3.4 amu^½ Å in mass-weighted distance, and give 0.63 eV to phonons, so the emission peaks at 1.65 eV. Of that relaxation, 0.22 eV is the correction for the cell's size, mostly for the ions' polarisation beyond it. The motion and its forces are only those within the cell. By the forces that set off that motion, the phonons' mean energy is 24 meV, and so the Huang–Rhys factor is 27. That makes the band 0.29 eV wide at half its height in the cold, and 0.44 eV at 300 K. The two states' parabolas cross 1.1 eV up, which is the classical barrier to capture without light. Any error in HSE06's gap passes into these energies. Stiff modes rule the phonons' mean energy, so the Huang–Rhys factor is a lower bound. In our tests in GaN, this method's emission peaks were 0.15 to 0.9 eV too low.", "By this method a hole also traps itself in the perfect crystal, by 0.15 eV, so no more than the rest of its depth binds it to the defect.", "With the Fermi level less than 1.22 eV below the conduction-band bottom its energy is below zero, so it would form until it had pushed the Fermi level back.", "The charge 0 is stable by only 0.08 eV, which is within this method's error, so it may not be stable at all. This Mg has no valence electron left to give once the defect's charge is −1, so at +1 the further holes are on the host's atoms. Only the nearest neighbours are listed, so longer bonds may be left out. HSE06 often makes so wide a gap too narrow, by a few tenths of an eV or, in the widest, by over 2 eV, so levels may lie further from one edge or both than is given, and one just inside the true gap may be missed. The edges' error also passes into the formation energies of charged states, and of those with a shallow or localised carrier."]}, "run_times": {"this_property": ["Our DFT code, r²SCAN single point (18 atoms, 24 k-points): 8 s on 4 vCPUs (AMD EPYC).", "Our DFT code, HSE06 single point (18 atoms, 24 k-points): 2.7 min on 16 vCPUs (Intel Xeon).", "Our DFT code, r²SCAN single point with band energies (18 atoms, 81 k-points, bands at 4 k-points): 87 s on 4 vCPUs (Intel Xeon).", "Our DFT code, r²SCAN DFPT Γ-point phonons, permittivity and Born charges with their ground state (18 atoms, 40 k-points, further k-points of its own for the field's response): 88 s on 16 vCPUs (AMD EPYC).", "pydefect, finite-size charge corrections, 18 runs: 2 to 4 s each on 4 vCPUs, summing to 48 s.", "Its runs, timed or not, include those on the perfect crystal, and any on an element, but not those behind its hull of competing phases."]}}